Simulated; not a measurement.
{"formula": "Sr3In2P4", "space_group": "Pnnm", "property": "vacancy", "of": {"defect": "Sr vacancy", "site": ["Sr", "4g", 0.2883, 0.1985, 0], "charge": 0}, "method": {"name": "r²SCAN+rVV10 supercell, relaxed in a fixed cell", "program": "dft", "known_error": "In 25 pure metals the vacancy's energy was 0.3 eV from the measured one on average and up to 1.1 eV off, and five vacancies other than O's in compounds with a gap were 0.2 to 1.1 eV too low; no alloy or metallic compound was checked, and of magnetic compounds only two oxides, whose O vacancies were 0.3 and 0.9 eV too high."}, "notes": ["It is in a supercell of 72 atoms that repeats every 11.0 Å.", "In the compound the chemical potential of Sr is at most its element's, and wherever it is lower, the vacancy costs less by as much.", "This functional tends to spread holes that may really be localised, with a distortion and a deep level, and no starting structure was made to localise a single one.", "Only the neutral defect was calculated, though in a crystal with a gap a charged one may cost less.", "An element's sites are numbered in the order in which the structure lists them."], "caution": "Some of these results are doubtful; see the notes after them.", "values": {"formation_energy_with_its_atom_put_in_its_element_eV": 4.85, "the_same_with_no_atom_moved_eV": 5.31, "element_as": "fcc Sr (space group Fm-3m, ferromagnetic in r²SCAN+rVV10, unlike the real metal; the moments lower that metal by about 8 meV per Sr atom)", "change_of_net_moment_muB": 0.0}, "structure": {"cell": {"a": 6.849, "b": 16.289, "c": 4.297}, "sites": [["Sr", "2a", 0, 0, 0], ["Sr", "4g", 0.2883, 0.1985, 0], ["In", "4g", 0.1341, 0.4146, 0], ["P", "4g", 0.2388, 0.5676, 0], ["P", "4g", 0.2453, 0.8339, 0]], "relaxed_in": "r²SCAN+rVV10", "starting_structure": "a calculated one from the Materials Project"}, "ground_state": {"method": "r²SCAN+rVV10", "program": "dft", "energy_above_hull_meV_per_atom": 0, "magnetic_order": "none"}, "notes_on_the_results": {"notes": ["Of the sites that DFT relaxed, the cheapest is Sr2.", "Relaxing moves the nearest atoms: 5 P by 0.03 to 0.25 Å outwards.", "The crystal's gap in r²SCAN+rVV10 is 0.98 eV, and the vacancy leaves 2.0 holes in the valence band or near it. Electrons or holes crowd the band of so small a cell, and an estimate of that, 0.36 eV, has been taken off the energy. Even so, the vacancy's energy can lie 0.5 eV from a lone one's.", "A learned potential (PET-OMat) gave DFT its first guesses, and found no other low minimum by pushing the atoms around this vacancy. Eight further starting structures for DFT had a new bond between two of the vacancy's anions. Those gave no clearly lower form. Also relaxed: Sr1 from its first guess, 0.16 eV higher (its largest move is Sr's 0.38 Å); Sr2 from a starting structure with bonded anions, 0.60 eV higher (its largest move is P's 1.04 Å and its shortest new contact is P–P at 2.32 Å); Sr1 from a starting structure with bonded anions, 0.74 eV higher (its largest move is P's 1.03 Å and its shortest new contact is P–P at 2.31 Å); Sr2 from a starting structure with bonded anions, 1.12 eV higher; Sr1 from a starting structure with bonded anions, 1.56 eV higher.", "The remaining notes are on the crystal's structure and ground state.", "Learned potentials relaxed some other structures of this formula and put them higher, and DFT didn't calculate them, so one may still be lower.", "At its size, the gap in r²SCAN+rVV10 is typically 20 to 40% too narrow, by our tests, and can be under half the real one."]}, "run_times": {"this_property": ["The learned potential PET-OMat, relaxations of a supercell with a vacancy (71 atoms, 2 defect positions): 58 s on 16 vCPUs (AMD EPYC).", "r²SCAN+rVV10 relaxation in a fixed cell, 12 runs (8 k-points): from 21 s (71 atoms, 5 steps) to 96 s (71 atoms, 10 steps) on 16 vCPUs (AMD EPYC), summing to 11 min.", "r²SCAN+rVV10 single point, 26 runs: from 11 s (18 atoms, 128 k-points) to 91 s (71 atoms, 8 k-points, spin-polarised) on 16 vCPUs (AMD EPYC), summing to 24 min.", "r²SCAN+rVV10 single point (18 atoms, 32 k-points): 18 s on 4 vCPUs (AMD EPYC).", "Together these used 9.7 vCPU-hours.", "Its runs, timed or not, include those on the perfect crystal, but not any shared ones behind its element's energy."]}}